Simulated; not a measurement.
{"formula": "La3Ta2N6", "space_group": "I4/mmm", "property": "relaxed structure and formation energy", "method": {"name": "r²SCAN", "program": "dft", "known_error": "On compounds other than oxides and halides in our tests, it missed measured formation enthalpies by 0.06 eV per atom and volumes by 1.6% on average. Its competing phases and elements may have used any of our builds. Put on one zero, their energies agreed within 0.13 meV per atom in nine of ten, but about one magnetic run in fifty ended in another state."}, "notes": ["A learned potential took the relaxation's first steps, and DFT finished it. No distortion of lower symmetry was looked for, except any that an order of spins or orbitals brings, so the crystal may be unstable against one.", "The values with spin–orbit coupling rest on a further run, with no atom moved. All the others leave it out.", "The hull is built from a list of measured and predicted phases of these elements, in the same method. Most of those were relaxed by a learned potential and then loosely by DFT, which in a few left the potential's cell as it was.", "In our tests the cohesive energies of 22 transition metals missed by 0.4 eV per atom on average, and a compound carries its elements' errors in proportion.", "The states at the Fermi level are averaged over about 0.1 eV.", "A label such as La1 counts that element's sites, in the structure's order.", "The formation energy is relative to double hcp La, bcc Ta and N₂ molecules.", "Our list of phases has no other structure of this formula, so none was compared."], "structure": {"cell": {"a": 4.07, "c": 20.177}, "sites": [["La", "2a", 0, 0, 0], ["La", "4e", 0, 0, 0.1805], ["Ta", "4e", 0, 0, 0.3988], ["N", "4e", 0, 0, 0.3024], ["N", "8g", 0, 0.5, 0.0861]], "relaxed_in": "r²SCAN", "before_relaxation": {"source": "a measured one from the Crystallography Open Database", "space_group": "I4/mmm", "cell": {"a": 4.067, "c": 20.451}, "sites": [["La", "2a", 0, 0, 0], ["La", "4e", 0, 0, 0.1822], ["Ta", "4e", 0, 0, 0.3994], ["N", "4e", 0, 0, 0.3034], ["N", "8g", 0, 0.5, 0.0868]]}}, "values": {"formation_energy_eV_per_atom": -1.643, "energy_above_hull_meV_per_atom": 0, "cohesive_energy_eV_per_atom": 6.77, "band_gap_eV": 0.0, "states_at_fermi_level_per_eV_per_atom": 0.16, "unenhanced_sommerfeld_coefficient_mJ_per_K2_per_mol_of_atoms": 0.38, "density_g_per_cm3": 8.57, "volume_Å3_per_atom": 15.19, "magnetic_order": "none", "formation_energy_with_spin_orbit_eV_per_atom": -1.642, "band_gap_with_spin_orbit_eV": 0.0, "states_at_fermi_level_with_spin_orbit_per_eV_per_atom": 0.16, "dimensions_of_bonding": 3, "is_polar": false, "nearest_neighbours_Å": {"Ta–N": 1.95, "La–N": 2.46}, "neighbours": {"La1": "8 N at 2.68 Å, 8 Ta at 3.53 Å and 2 La at 3.64 Å [LaN₈ cube]", "La2": "9 N (1 at 2.46, 4 at 2.79 and 4 at 2.90 Å), 4 Ta at 3.29 Å and 9 La (1 at 3.64, 4 at 4.02 and 4 at 4.07 Å)", "Ta": "5 N (1 at 1.95 and 4 at 2.06 Å) and 8 La (4 at 3.29 and 4 at 3.53 Å)", "N1": "1 Ta at 1.95 Å and 5 La (1 at 2.46 and 4 at 2.90 Å)", "N2": "2 Ta at 2.06 Å (163° apart) and 4 La (2 at 2.68 and 2 at 2.79 Å)"}, "lowest_mixture_of_other_formulas": [{"formula": "LaTa2N4", "space_group": "Cmcm", "share_of_atoms": 0.636, "formation_energy_eV_per_atom": -1.471, "structure_is_from": "Alexandria"}, {"formula": "LaN", "space_group": "I4mm", "share_of_atoms": 0.364, "formation_energy_eV_per_atom": -1.531, "structure_is_from": "our own calculations"}], "energy_above_that_mixture_meV_per_atom": -150}, "measured": ["Measured at an unlisted temperature: a = 4.067 Å and c = 20.451 Å (Cario et al., Journal of Solid State Chemistry, 2001; COD 1004015). The relaxed volume is 1.2% smaller. In the measured cell, the relaxed fractional coordinates put every atom within 0.04 Å of its measured place.", "Measured: volume 15.38 Å³/atom (293 K, diffraction)."], "notes_on_the_results": {"notes": ["Through its 8 N, La1 shares faces with 2 La, edges with 4 La and 8 Ta, and corners with 8 La. Through its 9 N, La2 shares faces with 5 La and 4 Ta, edges with 4 La, and corners with 8 La and 1 Ta. Through its 5 N, Ta shares faces with 4 La, edges with 4 La, and corners with 1 La and 4 Ta (Ta–N–Ta 163°).", "The LaN in the mixture lies 12 meV per atom below a measured form, which is in space group Fm-3m (COD 1537959).", "The relaxed crystal is itself among the listed phases, one from the Materials Project, and the Materials Project or the COD lists a sample in its space group.", "No lower state came from starting with parallel spins."]}, "run_times": {"relaxation_and_ground_state": ["r²SCAN single point, 5 runs (11 atoms): from 8 s (243 k-points, light settings) to 15 s (243 k-points, spin-polarised, light settings) on 4 vCPUs (Intel Xeon), summing to 62 s.", "r²SCAN relaxation (11 atoms, 243 k-points, 6 steps): 25 s on 4 vCPUs (Intel Xeon Platinum 8375C).", "r²SCAN single point with band energies (11 atoms, 256 k-points, bands at 157 k-points): 22 s on 4 vCPUs (Intel Xeon Platinum 8375C).", "r²SCAN single point with density of states (11 atoms, 147 k-points, 1,176-point k-mesh for the density of states): 20 s on 4 vCPUs (Intel Xeon Platinum 8375C).", "r²SCAN+SOC single point with density of states (11 atoms, 147 k-points, 1,176-point k-mesh for the density of states): 45 s on 4 vCPUs (AMD EPYC 9R45).", "Together these used 12 vCPU-minutes."]}}